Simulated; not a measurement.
{"formula": "Cs3Pm3NpS8", "space_group": "R-3m", "property": "Mössbauer parameters", "of": {"nucleus": "237Np"}, "method": {"name": "r²SCAN+rVV10", "program": "our DFT code", "known_error": "In our tests its isomer shifts missed 6 measured ones by 6 mm/s on average, of a range of 92."}, "notes": ["The parameters are for atoms at rest. They are calculated with harder PAW data than usual. Velocities are for the γ ray of 59.54 keV. The coupling is eQVzz, for the ground level's tabulated quadrupole moment Q of +3886 mb (Stone, IAEA, INDC(NDS)-0833, 2021).", "Spin–orbit coupling is left out, which can move the gradients at and beside Np. In our tests it moved some heavy elements' by next to nothing, and Bi's in Bi₂Se₃ by over half.", "The gradients are those of the magnetic state, whose order, uneven filling of the orbitals or slight distortion can give a site a gradient or an asymmetry that the structure's symmetry forbids.", "The remaining notes are on the crystal's structure and ground state.", "Pm is calculated as trivalent, with its 4f electrons held in the core, so their moment and levels are left out. Its PAW file is pslibrary's, regenerated with an added f projector that was set by agreement with VASP.", "A partly filled 5f shell has several states in r²SCAN, and a calculation can end in one that is up to 0.1 eV per atom above the lowest, with another gap and another ranking of the magnetic orders.", "The ground state's moments on neptunium are the spins alone, without the orbital moments that spin–orbit coupling brings. The real moments on neptunium, and their order, may be quite different, or they may vanish.", "r²SCAN puts the filled 5f levels of neptunium too high and the empty ones too low, so the real gap may be much wider than r²SCAN's.", "The ground state's values with spin–orbit coupling are our DFT code's without it, plus the changes that VASP finds in r²SCAN, since our DFT code can't add it with our PAW files that hold 4f electrons in the core.", "r²SCAN+rVV10 can choose the wrong magnetic order, or give one to a crystal that really has none."], "caution": "The crystal's structure or ground state is in some doubt; see the notes after the results.", "structure": {"cell": {"a": 8.23, "c": 24.507}, "sites": [["Cs", "9d", 0.5, 0, 0.5], ["Pm", "9e", 0.5, 0, 0], ["Np", "3a", 0, 0, 0], ["S", "6c", 0, 0, 0.2714], ["S", "18h", 0.1603, 0.8397, 0.0604]], "relaxed_in": "r²SCAN+rVV10", "starting_structure": "a calculated one from the Alexandria database"}, "values": {"sites": {"Np": {"isomer_shift_mm_per_s": -3, "quadrupole_coupling_mm_per_s": null}}}, "ground_state": {"method": "r²SCAN+rVV10", "program": "our DFT code", "energy_above_hull_meV_per_atom": 17, "magnetic_order_without_4f_moments": "antiferromagnetic"}, "notes_on_the_results": {"notes": ["At Np the calculation gives a quadrupole coupling eQVzz of +24.97 mm/s, from Vzz = +12.8 along c and η = 0.00, with Vzz in 10²¹ V/m².", "No quadrupole coupling is given as a value, since the f shell may be partly filled, and this calculation can't be relied on for which of its orbitals are filled.", "No hyperfine field is given, since at Np it usually comes mostly from the 5f electrons' orbital moment, which needs spin–orbit coupling.", "The isomer shift is against NpAl₂, from the density at the nucleus by a straight line that is fitted to the measured shifts of 6 sites. So few sites, of which only one is in a metal, make the known error itself unsure. The one of Np(VI) was missed by 16 mm/s when it was left out of the fit. We haven't compared this nucleus's calculated couplings with measured ones. Any hyperfine field from the 4f moments of Pm is left out.", "The remaining notes are on the crystal's structure and ground state.", "The spins lie 8.2 Å or more apart and hardly couple, so they would be paramagnetic at all but the lowest temperatures.", "The ground state's band edges weren't searched for again with spin–orbit coupling, so its gap with that may be too wide."]}, "run_times": {"this_property": ["Our DFT code, r²SCAN+rVV10 single point with electric field gradients (30 atoms, 54 k-points, spin-polarised, 800 eV cutoff): 7.0 min on 32 vCPUs (Intel Xeon)."]}}